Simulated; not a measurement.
{"formula": "InHf3N2", "space_group": "P6_3/mmc", "property": "plasma frequency and Fermi velocity", "method": {"name": "r²SCAN", "program": "The DFT code and BoltzTraP2 26.3.1", "known_error": "In our tests on 28 metals, its plasma frequencies missed the measured ones by 13% in the median and were mostly too high, most of all in the magnets Fe and FeSn, at 1.7 and 2.6 times the measured."}, "notes": ["BoltzTraP2 interpolated the bands from 1500 irreducible k-points. The sums over the Fermi surface are at 300 K, without spin–orbit coupling. The plasma frequency is Drude's, unscreened. All electrons are taken to have one mean free path λ, which isn't calculated. Correlations that make electrons heavier are left out."], "structure": {"cell": {"a": 3.201, "c": 20.257}, "sites": [["In", "2b", 0, 0, 0.25], ["Hf", "2a", 0, 0, 0], ["Hf", "4f", "1/3", "2/3", 0.1287], ["N", "4f", "1/3", "2/3", 0.5632]], "relaxed_in": "r²SCAN", "starting_structure": "a calculated one from the Open Quantum Materials Database"}, "values": {"plasma_frequency_eV": 2.96, "rms_fermi_velocity_1e5_m_per_s": 3.61, "resistivity_times_mean_free_path_1e-16_ohm_m2": 21.8, "lowest_plasma_frequency_eV": 2.78, "highest_plasma_frequency_eV": 3.05, "resistivity_times_mean_free_path_along_best_axis_1e-16_ohm_m2": 20.5, "resistivity_times_mean_free_path_along_worst_axis_1e-16_ohm_m2": 25.0}, "ground_state": {"method": "r²SCAN", "program": "dft", "energy_above_hull_meV_per_atom": 27, "magnetic_order": "none"}, "notes_on_the_results": {"notes": ["The plasma frequency is 3.05 eV in the ab plane and 2.78 along c, with a root mean square of 2.96. On their own k-mesh, these sums have 0.39 states per eV and atom at the Fermi level.", "The resistivity times λ is 20.5 × 10⁻¹⁶ Ω m² in the ab plane and 25.0 along c, with a harmonic mean of 21.8."]}, "run_times": {"this_property": ["r²SCAN single point with band energies (12 atoms, 288 k-points, bands at 54 k-points): 22 s on 4 vCPUs (AMD EPYC).", "r²SCAN single point with band energies, 8 runs (12 atoms, 288 k-points): from 10 s (bands at 132 k-points) to 58 s (bands at 1,500 k-points) on 16 vCPUs (AMD EPYC), summing to 3.1 min.", "BoltzTraP2, band interpolation and Boltzmann transport, 5 runs (12 atoms): from 4 s (5 bands, 54 irreducible k-points) to 27 s (5 bands, 1,500 irreducible k-points) on 4 vCPUs (AMD EPYC), summing to 48 s.", "Together these used 55 vCPU-minutes."]}}